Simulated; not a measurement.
{"formula": "Ag6SeSF2", "space_group": "P1", "property": "large polarons", "method": {"name": "r²SCAN, by Fröhlich's model and Feynman's solution of it, from the band masses, the Born charges and the vibrations at Γ", "program": "dft", "known_error": "In our tests on six simple semiconductors and halides, the electrons' coupling lay within 20% of the value that follows from measurements in five (listed by Devreese, arXiv:cond-mat/0004497) and was half of it in CuCl (whose measured phonon we took from memory), and holes, edges of d or f bands and compounds of Pb, Bi or Po weren't tested."}, "notes": ["Spin–orbit coupling is left out. Where an edge is made of the levels of Se, other than s levels, it can change that carrier's mass severalfold, and the other values change with the mass.", "Masses are in electron masses, at the polar phonons' energy from each band edge, and α is the Fröhlich coupling. The model leaves out short-range forces, which can trap a carrier whatever its α.", "Here k is in the reciprocal vectors of the cell that is given.", "The remaining notes are on the crystal's structure and ground state.", "r²SCAN puts Cu's and Ag's filled d levels too high, so such a compound's gap is typically 0.6 to 1.1 eV too narrow, and can close."], "caution": "Some of these results are doubtful; see the notes after them.", "values": {"electron_frohlich_coupling": 1.19, "electron_polaron_binding_meV": 22, "electron_polaron_mass_m_e": 0.49, "hole_frohlich_coupling": null, "hole_polaron_binding_meV": null, "hole_polaron_mass_m_e": null, "mean_longitudinal_polar_phonon_meV": 18}, "structure": {"cell": {"a": 6.123, "b": 6.396, "c": 6.385, "alpha": 61.15, "beta": 64.39, "gamma": 62.47}, "sites": [["Ag", "1a", 0, 0, 0], ["Ag", "1a", 0.0258, 0.6277, 0.8346], ["Ag", "1a", 0.0957, 0.4034, 0.5078], ["Ag", "1a", 0.3201, 0.8047, 0.3064], ["Ag", "1a", 0.5473, 0.837, 0.6215], ["Ag", "1a", 0.6477, 0.2969, 0.3427], ["Se", "1a", 0.3668, 0.1815, 0.8189], ["S", "1a", 0.7907, 0.6831, 0.2613], ["F", "1a", 0.6752, 0.4451, 0.9342], ["F", "1a", 1.0003, 0.0489, 0.5359]], "relaxed_in": "r²SCAN", "starting_structure": "a calculated one from the Alexandria database"}, "ground_state": {"method": "r²SCAN", "program": "dft", "energy_above_hull_meV_per_atom": 17, "magnetic_order": "none"}, "notes_on_the_results": {"notes": ["ε∞ is 7.47 and ε₀ is 14.3, and 1/ε∞ − 1/ε₀, as a mean over directions, is 0.0640. The longitudinal polar modes that screen most lie between 6 and 37 meV. One mean stands for them only roughly.", "Electrons, at Γ: the conductivity mass is 0.39, and α uses ⟨√m⟩² = 0.41. Summed over the polar modes, α is 1.19, and with a mean phonon of 18 meV the length √(ħ/2mω) is 22.7 Å. The polaron is bound by 21.7 meV, and its mass is 0.49.", "Holes, at a point near k = (0.49, −0.21, 0.29): the conductivity mass is 0.74, and α uses ⟨√m⟩² = 0.84. Summed over the polar modes, α is 1.69, and with a mean phonon of 18 meV the length √(ħ/2mω) is 15.8 Å. The polaron is bound by 31.3 meV, and its mass is 1.1. With the band's anisotropy, the coupling is taken to add to the polaron's mass as α = 1.96 would in a round band. By direction and band, the masses run from about 0.41 to 2.3 or more, so one mass stands for them only roughly. None of these numbers for the holes counts as a value, since in r²SCAN another valley at a point near k = (0.5, 0.5, 0), or a flat stretch of the band, lies within 0.05 eV of their edge, and the model leaves that out.", "With so narrow a calculated gap, ε∞ and a light band's mass can be far off, and the polarons' values with them."]}, "run_times": {"this_property": ["r²SCAN DFPT Γ-point phonons, permittivity and Born charges with their ground state (10 atoms, 5×5×5 k-mesh, further k-points of its own for the field's response): 5.0 min on 16 vCPUs (Intel Xeon).", "r²SCAN single point with band energies, 2 runs (10 atoms, 5×5×5 k-mesh): 29 s (bands at 189 k-points) and 73 s (bands at 393 k-points) on 16 vCPUs (Intel Xeon).", "r²SCAN single point with band energies, 3 runs (10 atoms, 5×5×5 k-mesh): from 41 s (bands at 1 k-point) to 61 s (bands at 22 k-points) on 4 vCPUs (Intel Xeon), summing to 2.5 min.", "Together these used 1.9 vCPU-hours."]}}